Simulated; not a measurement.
{"material": "amorphous Ti₀.₆Hf₀.₄O₂ on 4H-SiC", "family": "amorphous insulators on GaN and silicon carbide", "design": {"channel": "4H-SiC", "host": "Ti", "guest": "Hf", "share": 0.4, "nitrogen": 0}, "what": "one periodic stack of amorphous Ti₀.₆Hf₀.₄O₂ and 4H-SiC(0001), with two interfaces", "formula": "Hf13Ti19C120H24O76Si120", "method": "Quenched from the melt with the learned potential PET-MAD, and partly relaxed in r²SCAN with the channel's inner planes held. The barriers use this stack's line-up, HSE06 edges for the channel, and dielectric-dependent PBE0 edges for the vibrating glass. The channel is two mirrored halves, whose backs are capped with hydrogen and face each other across a gap.", "check_against_measurements": {"summary": "Barriers for holes were compared with 18 photoemission values from three groups, mostly of simple oxides on GaN. A change of insulator within one group's values was 0.63 eV off, against 1.03 eV for predicting no change, but among the metal oxides alone it was hardly better than predicting no change. Barriers for electrons failed the same check (1.6 eV off, no better than no change), and oxynitrides, the interface's own dipole and the other properties are unchecked.", "properties": {"barrier for holes": {"bar": "missed, with an error in a change of 0.63 eV, where 0.5 was allowed and predicting no change gives 1.03", "least_change_taken_as_resolved": "0.65 eV"}}, "failed": {"barrier for electrons": "an error in a change of 1.63 eV, against a bar of 0.50 and 1.60 for predicting no change"}}, "known_limit": "Against 12 measured cases on GaN and SiC, ten of this method's conduction edges were within about 0.8 eV, as often high as low. MgO's was about 3 eV too low, and that of an oxide of Al and Ti 1.5 eV too high. So a change in the barrier for electrons between insulators was no better than predicting none.", "caveats": ["By our own rule, a cell is partly crystallised if its cations' strongest Bragg peak is over half a perfect crystal's. Glassy ones have 0.15 to 0.4 of it, and some lie between.", "The hybrid's gaps of these glasses can miss those of real films by about 2 eV either way. Silica's is 9.9 eV against a measured 8.9 (Afanas'ev and Stesmans, 2000), and MgO's barriers on GaN are 2.3 eV for holes and 0.1 for electrons, against a measured 1.2 and 2.8 (Supardan and colleagues, 2019)."], "quench_ps": 13.8, "partly_crystallised": false, "strongest_bragg_peak_of_the_cations": 0.279, "barriers_ev": {"electrons": -0.413, "holes": 2.189}, "r2scan_gap_at_one_k_point_ev": 1.496, "largest_force_left_ev_angstrom": 0.042, "structure_from_learned_potential": {"lattice_angstrom": [[9.228, 5.328, 0.0], [-9.228, 5.328, 0.0], [0.0, 0.0, 43.277]], "sites_fractional": [["Si", 0.9986, 0.504, 0.6327], ["Si", 0.1661, 0.8339, 0.6336], ["Si", 0.0076, 0.0051, 0.6338], ["Si", 0.1681, 0.3372, 0.6332], ["Si", 0.3327, 0.665, 0.6338], ["Si", 0.3352, 0.169, 0.6333], ["Si", 0.5005, 0.4961, 0.6334], ["Si", 0.6704, 0.8309, 0.6329], ["Si", 0.5036, 0.9975, 0.6329], ["Si", 0.6647, 0.3309, 0.633], ["Si", 0.8326, 0.6672, 0.6334], ["Si", 0.836, 0.165, 0.6335], ["C", 0.1673, 0.6685, 0.6186], ["C", 0.3348, 0.9998, 0.62], ["C", 0.1696, 0.1705, 0.6186], ["C", 0.3353, 0.5007, 0.6187], ["C", 0.5017, 0.8305, 0.6191], ["C", 0.4998, 0.331, 0.6177], ["C", 0.6668, 0.6642, 0.6185], ["C", 0.8373, 0.9998, 0.6191], ["C", 0.6693, 0.1655, 0.619], ["C", 0.8321, 0.5004, 0.6188], ["C", 0.0008, 0.8351, 0.6191], ["C", 0.9995, 0.3356, 0.6192], ["Si", 0.1667, 0.6671, 0.5751], ["Si", 0.3335, 0.9999, 0.5755], ["Si", 0.1673, 0.1676, 0.5751], ["Si", 0.3338, 0.5001, 0.5753], ["Si", 0.5001, 0.8323, 0.5753], ["Si", 0.4996, 0.3329, 0.5749], ["Si", 0.6665, 0.666, 0.5751], ["Si", 0.8342, 0.9999, 0.5753], ["Si", 0.6672, 0.1664, 0.5752], ["Si", 0.8329, 0.5002, 0.5752], ["Si", 0.9999, 0.8337, 0.5753], ["Si", 0.9997, 0.3338, 0.5753], ["C", 0.1667, 0.5, 0.5606], ["C", 0.3333, 0.8333, 0.5606], ["C", 0.1667, 1.0, 0.5606], ["C", 0.3333, 0.3333, 0.5606], ["C", 0.5, 0.6667, 0.5606], ["C", 0.5, 0.1667, 0.5606], ["C", 0.6667, 0.5, 0.5606], ["C", 0.8333, 0.8333, 0.5606], ["C", 0.6667, 1.0, 0.5606], ["C", 0.8333, 0.3333, 0.5606], ["C", 0.0, 0.6667, 0.5606], ["C", 0.0, 0.1667, 0.5606], ["Si", 0.1667, 0.5, 0.5169], ["Si", 0.3333, 0.8333, 0.5169], ["Si", 0.1667, 1.0, 0.5169], ["Si", 0.3333, 0.3333, 0.5169], ["Si", 0.5, 0.6667, 0.5169], ["Si", 0.5, 0.1667, 0.5169], ["Si", 0.6667, 0.5, 0.5169], ["Si", 0.8333, 0.8333, 0.5169], ["Si", 0.6667, 1.0, 0.5169], ["Si", 0.8333, 0.3333, 0.5169], ["Si", 0.0, 0.6667, 0.5169], ["Si", 0.0, 0.1667, 0.5169], ["C", 0.1667, 0.6667, 0.5023], ["C", 0.3333, 0.0, 0.5023], ["C", 0.1667, 0.1667, 0.5023], ["C", 0.3333, 0.5, 0.5023], ["C", 0.5, 0.8333, 0.5023], ["C", 0.5, 0.3333, 0.5023], ["C", 0.6667, 0.6667, 0.5023], ["C", 0.8333, 0.0, 0.5023], ["C", 0.6667, 0.1667, 0.5023], ["C", 0.8333, 0.5, 0.5023], ["C", 0.0, 0.8333, 0.5023], ["C", 0.0, 0.3333, 0.5023], ["Si", 0.1667, 0.6667, 0.4587], ["Si", 0.3333, 0.0, 0.4587], ["Si", 0.1667, 0.1667, 0.4587], ["Si", 0.3333, 0.5, 0.4587], ["Si", 0.5, 0.8333, 0.4587], ["Si", 0.5, 0.3333, 0.4587], ["Si", 0.6667, 0.6667, 0.4587], ["Si", 0.8333, 0.0, 0.4587], ["Si", 0.6667, 0.1667, 0.4587], ["Si", 0.8333, 0.5, 0.4587], ["Si", 0.0, 0.8333, 0.4587], ["Si", 0.0, 0.3333, 0.4587], ["C", 1.0, 0.5, 0.4443], ["C", 0.1667, 0.8333, 0.4443], ["C", 0.0, 0.0, 0.4443], ["C", 0.1667, 0.3333, 0.4443], ["C", 0.3333, 0.6667, 0.4443], ["C", 0.3333, 0.1667, 0.4443], ["C", 0.5, 0.5, 0.4443], ["C", 0.6667, 0.8333, 0.4443], ["C", 0.5, 1.0, 0.4443], ["C", 0.6667, 0.3333, 0.4443], ["C", 0.8333, 0.6667, 0.4443], ["C", 0.8333, 0.1667, 0.4443], ["Si", 1.0, 0.5, 0.4005], ["Si", 0.1667, 0.8333, 0.4005], ["Si", 0.0, 0.0, 0.4005], ["Si", 0.1667, 0.3333, 0.4005], ["Si", 0.3333, 0.6667, 0.4005], ["Si", 0.3333, 0.1667, 0.4005], ["Si", 0.5, 0.5, 0.4005], ["Si", 0.6667, 0.8333, 0.4005], ["Si", 0.5, 1.0, 0.4005], ["Si", 0.6667, 0.3333, 0.4005], ["Si", 0.8333, 0.6667, 0.4005], ["Si", 0.8333, 0.1667, 0.4005], ["C", 0.1667, 0.6667, 0.3859], ["C", 0.3333, 0.0, 0.3859], ["C", 0.1667, 0.1667, 0.3859], ["C", 0.3333, 0.5, 0.3859], ["C", 0.5, 0.8333, 0.3859], ["C", 0.5, 0.3333, 0.3859], ["C", 0.6667, 0.6667, 0.3859], ["C", 0.8333, 0.0, 0.3859], ["C", 0.6667, 0.1667, 0.3859], ["C", 0.8333, 0.5, 0.3859], ["C", 0.0, 0.8333, 0.3859], ["C", 0.0, 0.3333, 0.3859], ["H", 0.1667, 0.6667, 0.3612], ["H", 0.3333, 0.0, 0.3612], ["H", 0.1667, 0.1667, 0.3612], ["H", 0.3333, 0.5, 0.3612], ["H", 0.5, 0.8333, 0.3612], ["H", 0.5, 0.3333, 0.3612], ["H", 0.6667, 0.6667, 0.3612], ["H", 0.8333, 0.0, 0.3612], ["H", 0.6667, 0.1667, 0.3612], ["H", 0.8333, 0.5, 0.3612], ["H", 0.0, 0.8333, 0.3612], ["H", 0.0, 0.3333, 0.3612], ["Si", 0.998, 0.501, 0.9992], ["Si", 0.1633, 0.8359, 0.0007], ["Si", 0.9991, 0.0034, 0.999], ["Si", 0.1666, 0.3356, 0.9993], ["Si", 0.332, 0.668, 0.0006], ["Si", 0.3357, 0.1698, 0.9997], ["Si", 0.4982, 0.503, 0.0004], ["Si", 0.6702, 0.8369, 0.9994], ["Si", 0.4944, 0.0003, 0.9986], ["Si", 0.6632, 0.3344, 0.0009], ["Si", 0.83, 0.6621, 0.0002], ["Si", 0.8303, 0.167, 0.9995], ["C", 0.1649, 0.6677, 0.0144], ["C", 0.3317, 0.0015, 0.0148], ["C", 0.1674, 0.1682, 0.0135], ["C", 0.3324, 0.5022, 0.0149], ["C", 0.5009, 0.8363, 0.0131], ["C", 0.499, 0.337, 0.0149], ["C", 0.6659, 0.6685, 0.0144], ["C", 0.833, 0.0023, 0.0148], ["C", 0.6623, 0.1659, 0.0138], ["C", 0.8317, 0.4982, 0.0151], ["C", 0.9956, 0.8336, 0.0138], ["C", 0.9983, 0.334, 0.0136], ["Si", 0.1661, 0.6665, 0.058], ["Si", 0.3333, 0.0004, 0.0581], ["Si", 0.1668, 0.1668, 0.0576], ["Si", 0.3331, 0.5003, 0.0583], ["Si", 0.5005, 0.8343, 0.0576], ["Si", 0.4997, 0.3341, 0.0583], ["Si", 0.6667, 0.6672, 0.058], ["Si", 0.8333, 0.0003, 0.058], ["Si", 0.6657, 0.1662, 0.0578], ["Si", 0.8332, 0.4996, 0.0583], ["Si", 0.999, 0.8335, 0.0578], ["Si", 0.9997, 0.3334, 0.0576], ["C", 0.1667, 0.5, 0.0726], ["C", 0.3333, 0.8333, 0.0726], ["C", 0.1667, 1.0, 0.0726], ["C", 0.3333, 0.3333, 0.0726], ["C", 0.5, 0.6667, 0.0726], ["C", 0.5, 0.1667, 0.0726], ["C", 0.6667, 0.5, 0.0726], ["C", 0.8333, 0.8333, 0.0726], ["C", 0.6667, 1.0, 0.0726], ["C", 0.8333, 0.3333, 0.0726], ["C", 0.0, 0.6667, 0.0726], ["C", 0.0, 0.1667, 0.0726], ["Si", 0.1667, 0.5, 0.1164], ["Si", 0.3333, 0.8333, 0.1164], ["Si", 0.1667, 1.0, 0.1164], ["Si", 0.3333, 0.3333, 0.1164], ["Si", 0.5, 0.6667, 0.1164], ["Si", 0.5, 0.1667, 0.1164], ["Si", 0.6667, 0.5, 0.1164], ["Si", 0.8333, 0.8333, 0.1164], ["Si", 0.6667, 1.0, 0.1164], ["Si", 0.8333, 0.3333, 0.1164], ["Si", 0.0, 0.6667, 0.1164], ["Si", 0.0, 0.1667, 0.1164], ["C", 0.1667, 0.6667, 0.1309], ["C", 0.3333, 0.0, 0.1309], ["C", 0.1667, 0.1667, 0.1309], ["C", 0.3333, 0.5, 0.1309], ["C", 0.5, 0.8333, 0.1309], ["C", 0.5, 0.3333, 0.1309], ["C", 0.6667, 0.6667, 0.1309], ["C", 0.8333, 0.0, 0.1309], ["C", 0.6667, 0.1667, 0.1309], ["C", 0.8333, 0.5, 0.1309], ["C", 0.0, 0.8333, 0.1309], ["C", 0.0, 0.3333, 0.1309], ["Si", 0.1667, 0.6667, 0.1746], ["Si", 0.3333, 0.0, 0.1746], ["Si", 0.1667, 0.1667, 0.1746], ["Si", 0.3333, 0.5, 0.1746], ["Si", 0.5, 0.8333, 0.1746], ["Si", 0.5, 0.3333, 0.1746], ["Si", 0.6667, 0.6667, 0.1746], ["Si", 0.8333, 0.0, 0.1746], ["Si", 0.6667, 0.1667, 0.1746], ["Si", 0.8333, 0.5, 0.1746], ["Si", 0.0, 0.8333, 0.1746], ["Si", 0.0, 0.3333, 0.1746], ["C", 1.0, 0.5, 0.189], ["C", 0.1667, 0.8333, 0.189], ["C", 0.0, 0.0, 0.189], ["C", 0.1667, 0.3333, 0.189], ["C", 0.3333, 0.6667, 0.189], ["C", 0.3333, 0.1667, 0.189], ["C", 0.5, 0.5, 0.189], ["C", 0.6667, 0.8333, 0.189], ["C", 0.5, 1.0, 0.189], ["C", 0.6667, 0.3333, 0.189], ["C", 0.8333, 0.6667, 0.189], ["C", 0.8333, 0.1667, 0.189], ["Si", 1.0, 0.5, 0.2327], ["Si", 0.1667, 0.8333, 0.2327], ["Si", 0.0, 0.0, 0.2327], ["Si", 0.1667, 0.3333, 0.2327], ["Si", 0.3333, 0.6667, 0.2327], ["Si", 0.3333, 0.1667, 0.2327], ["Si", 0.5, 0.5, 0.2327], ["Si", 0.6667, 0.8333, 0.2327], ["Si", 0.5, 1.0, 0.2327], ["Si", 0.6667, 0.3333, 0.2327], ["Si", 0.8333, 0.6667, 0.2327], ["Si", 0.8333, 0.1667, 0.2327], ["C", 0.1667, 0.6667, 0.2473], ["C", 0.3333, 0.0, 0.2473], ["C", 0.1667, 0.1667, 0.2473], ["C", 0.3333, 0.5, 0.2473], ["C", 0.5, 0.8333, 0.2473], ["C", 0.5, 0.3333, 0.2473], ["C", 0.6667, 0.6667, 0.2473], ["C", 0.8333, 0.0, 0.2473], ["C", 0.6667, 0.1667, 0.2473], ["C", 0.8333, 0.5, 0.2473], ["C", 0.0, 0.8333, 0.2473], ["C", 0.0, 0.3333, 0.2473], ["H", 0.1667, 0.6667, 0.272], ["H", 0.3333, 0.0, 0.272], ["H", 0.1667, 0.1667, 0.272], ["H", 0.3333, 0.5, 0.272], ["H", 0.5, 0.8333, 0.272], ["H", 0.5, 0.3333, 0.272], ["H", 0.6667, 0.6667, 0.272], ["H", 0.8333, 0.0, 0.272], ["H", 0.6667, 0.1667, 0.272], ["H", 0.8333, 0.5, 0.272], ["H", 0.0, 0.8333, 0.272], ["H", 0.0, 0.3333, 0.272], ["O", 0.5414, 0.7798, 0.845], ["O", 0.3955, 0.8936, 0.901], ["O", 0.4012, 0.873, 0.7348], ["Ti", 0.8965, 0.1388, 0.7106], ["O", 0.3928, 0.4889, 0.8323], ["O", 0.5056, 0.4824, 0.6703], ["O", 0.9159, 0.7414, 0.7251], ["O", 0.1654, 0.8411, 0.9633], ["O", 0.6107, 0.7913, 0.7297], ["O", 0.4543, 0.7123, 0.7827], ["O", 0.775, 0.5852, 0.9057], ["Ti", 0.0133, 0.6898, 0.6971], ["O", 0.0942, 0.2011, 0.7231], ["O", 0.9548, 0.0058, 0.7853], ["Ti", 0.1088, 0.2814, 0.8725], ["O", 0.0883, 0.9687, 0.8864], ["Hf", 0.1016, 0.5902, 0.875], ["Hf", 0.6727, 0.6693, 0.9325], ["O", 0.5147, 0.985, 0.6702], ["O", 0.5904, 0.0745, 0.851], ["O", 0.6345, 0.4326, 0.8093], ["O", 0.7303, 0.1135, 0.7296], ["Hf", 0.7834, 0.2133, 0.8792], ["O", 0.4638, 0.1505, 0.781], ["Ti", 0.5832, 0.6551, 0.758], ["Ti", 0.5489, 0.0008, 0.7107], ["O", 0.7947, 0.3444, 0.8424], ["O", 0.0089, 0.6088, 0.8332], ["O", 0.0728, 0.7251, 0.903], ["Ti", 0.9326, 0.7836, 0.8867], ["O", 0.9881, 0.5058, 0.9615], ["O", 0.8245, 0.8467, 0.9091], ["Ti", 0.2887, 0.6948, 0.76], ["O", 0.3802, 0.1354, 0.9021], ["O", 0.3648, 0.1799, 0.9622], ["Ti", 0.0482, 0.1568, 0.8097], ["O", 0.863, 0.7342, 0.848], ["O", 0.2547, 0.3447, 0.8983], ["Ti", 0.1777, 0.7895, 0.8161], ["O", 0.2269, 0.5937, 0.9093], ["Hf", 0.2585, 0.7772, 0.9332], ["O", 0.9299, 0.4228, 0.896], ["Ti", 0.4887, 0.1582, 0.9359], ["O", 0.6707, 0.2541, 0.9109], ["O", 0.286, 0.7374, 0.8464], ["O", 0.9667, 0.3432, 0.7234], ["Hf", 0.8349, 0.6174, 0.8089], ["O", 0.0247, 0.7916, 0.7891], ["O", 0.149, 0.8291, 0.6721], ["Ti", 0.2614, 0.0857, 0.8679], ["O", 0.0376, 0.0245, 0.6717], ["O", 0.7074, 0.3807, 0.7313], ["Hf", 0.3239, 0.4954, 0.9315], ["O", 0.4976, 0.516, 0.962], ["O", 0.2918, 0.8621, 0.7817], ["Ti", 0.8176, 0.3323, 0.7502], ["O", 0.3474, 0.2753, 0.7243], ["O", 0.2299, 0.9453, 0.8389], ["O", 0.8454, 0.1529, 0.6714], ["O", 0.479, 0.1226, 0.7191], ["Ti", 0.5279, 0.9036, 0.8733], ["Hf", 0.8547, 0.0292, 0.933], ["Ti", 0.9628, 0.8735, 0.7588], ["O", 0.1685, 0.9903, 0.7375], ["O", 0.0029, 0.5253, 0.6714], ["O", 0.9921, 0.014, 0.9615], ["O", 0.9305, 0.1933, 0.8368], ["O", 0.6871, 0.9988, 0.8977], ["O", 0.3313, 0.671, 0.9623], ["O", 0.128, 0.442, 0.8494], ["Hf", 0.5463, 0.3667, 0.7026], ["O", 0.7616, 0.7187, 0.7776], ["Hf", 0.6059, 0.2203, 0.8178], ["O", 0.6548, 0.3304, 0.9625], ["Hf", 0.9692, 0.3963, 0.8124], ["O", 0.4495, 0.4635, 0.7726], ["O", 0.1268, 0.6533, 0.7244], ["Ti", 0.1836, 0.1116, 0.7021], ["O", 0.7626, 0.2286, 0.7882], ["O", 0.8212, 0.1556, 0.9619], ["O", 0.1586, 0.1742, 0.8475], ["O", 0.1814, 0.3518, 0.9623], ["Hf", 0.8235, 0.4592, 0.9319], ["Hf", 0.1572, 0.4998, 0.6982], ["O", 0.8116, 0.6338, 0.9628], ["O", 0.2828, 0.5328, 0.7368], ["Ti", 0.7473, 0.7663, 0.7042], ["Ti", 0.4272, 0.3621, 0.8127], ["O", 0.1602, 0.3476, 0.6707], ["O", 0.6539, 0.3248, 0.67], ["O", 0.6874, 0.8253, 0.6704], ["O", 0.9015, 0.4925, 0.7797], ["O", 0.4322, 0.2291, 0.8401], ["O", 0.3327, 0.173, 0.6715], ["O", 0.0672, 0.3103, 0.7843], ["O", 0.5053, 0.6303, 0.9084], ["O", 0.8769, 0.9502, 0.7235], ["Ti", 0.3842, 0.6533, 0.824], ["Ti", 0.3556, 0.0233, 0.7528], ["O", 0.1885, 0.5983, 0.7944], ["O", 0.9523, 0.1863, 0.8994], ["O", 0.6879, 0.8407, 0.9609], ["O", 0.246, 0.2238, 0.7925], ["O", 0.475, 0.9987, 0.9598], ["Hf", 0.2449, 0.3382, 0.7553], ["O", 0.8397, 0.6734, 0.6716], ["O", 0.3123, 0.651, 0.6711], ["O", 0.6289, 0.5753, 0.7232]]}, "structure_after_r2scan": {"lattice_angstrom": [[9.228, 5.328, 0.0], [-9.228, 5.328, 0.0], [0.0, 0.0, 43.277]], "sites_fractional": [["Si", 0.9976, 0.5011, 0.6324], ["Si", 0.1651, 0.8313, 0.6335], ["Si", 0.0065, 0.0026, 0.6335], ["Si", 0.1674, 0.3342, 0.6331], ["Si", 0.3315, 0.6621, 0.634], ["Si", 0.3348, 0.1673, 0.6332], ["Si", 0.5001, 0.4945, 0.6335], ["Si", 0.6692, 0.829, 0.6329], ["Si", 0.5021, 0.9953, 0.6326], ["Si", 0.6643, 0.3288, 0.6329], ["Si", 0.8322, 0.6653, 0.6331], ["Si", 0.8346, 0.1625, 0.6334], ["C", 0.1666, 0.6663, 0.6188], ["C", 0.3338, 0.9981, 0.62], ["C", 0.169, 0.1684, 0.6186], ["C", 0.3347, 0.4985, 0.6189], ["C", 0.5004, 0.8283, 0.6192], ["C", 0.4997, 0.3297, 0.6178], ["C", 0.6661, 0.6628, 0.6185], ["C", 0.8363, 0.9979, 0.6191], ["C", 0.6683, 0.1635, 0.619], ["C", 0.8314, 0.4983, 0.6188], ["C", 0.0003, 0.8331, 0.619], ["C", 0.9989, 0.3332, 0.6193], ["Si", 0.1667, 0.6668, 0.5751], ["Si", 0.3332, 0.9996, 0.5755], ["Si", 0.1673, 0.1673, 0.5751], ["Si", 0.3338, 0.4997, 0.5754], ["Si", 0.4999, 0.8317, 0.5753], ["Si", 0.4995, 0.3326, 0.5749], ["Si", 0.6664, 0.6657, 0.5751], ["Si", 0.834, 0.9995, 0.5753], ["Si", 0.6671, 0.1661, 0.5752], ["Si", 0.8327, 0.4997, 0.5751], ["Si", 0.9998, 0.8334, 0.5752], ["Si", 0.9995, 0.3334, 0.5753], ["C", 0.1667, 0.5, 0.5606], ["C", 0.3333, 0.8333, 0.5606], ["C", 0.1667, 1.0, 0.5606], ["C", 0.3333, 0.3333, 0.5606], ["C", 0.5, 0.6667, 0.5606], ["C", 0.5, 0.1667, 0.5606], ["C", 0.6667, 0.5, 0.5606], ["C", 0.8333, 0.8333, 0.5606], ["C", 0.6667, 1.0, 0.5606], ["C", 0.8333, 0.3333, 0.5606], ["C", 0.0, 0.6667, 0.5606], ["C", 0.0, 0.1667, 0.5606], ["Si", 0.1667, 0.5, 0.5169], ["Si", 0.3333, 0.8333, 0.5169], ["Si", 0.1667, 1.0, 0.5169], ["Si", 0.3333, 0.3333, 0.5169], ["Si", 0.5, 0.6667, 0.5169], ["Si", 0.5, 0.1667, 0.5169], ["Si", 0.6667, 0.5, 0.5169], ["Si", 0.8333, 0.8333, 0.5169], ["Si", 0.6667, 1.0, 0.5169], ["Si", 0.8333, 0.3333, 0.5169], ["Si", 0.0, 0.6667, 0.5169], ["Si", 0.0, 0.1667, 0.5169], ["C", 0.1667, 0.6667, 0.5023], ["C", 0.3333, 0.0, 0.5023], ["C", 0.1667, 0.1667, 0.5023], ["C", 0.3333, 0.5, 0.5023], ["C", 0.5, 0.8333, 0.5023], ["C", 0.5, 0.3333, 0.5023], ["C", 0.6667, 0.6667, 0.5023], ["C", 0.8333, 0.0, 0.5023], ["C", 0.6667, 0.1667, 0.5023], ["C", 0.8333, 0.5, 0.5023], ["C", 0.0, 0.8333, 0.5023], ["C", 0.0, 0.3333, 0.5023], ["Si", 0.1667, 0.6667, 0.4587], ["Si", 0.3333, 0.0, 0.4587], ["Si", 0.1667, 0.1667, 0.4587], ["Si", 0.3333, 0.5, 0.4587], ["Si", 0.5, 0.8333, 0.4587], ["Si", 0.5, 0.3333, 0.4587], ["Si", 0.6667, 0.6667, 0.4587], ["Si", 0.8333, 0.0, 0.4587], ["Si", 0.6667, 0.1667, 0.4587], ["Si", 0.8333, 0.5, 0.4587], ["Si", 0.0, 0.8333, 0.4587], ["Si", 0.0, 0.3333, 0.4587], ["C", 1.0, 0.5, 0.4443], ["C", 0.1667, 0.8333, 0.4443], ["C", 0.0, 0.0, 0.4443], ["C", 0.1667, 0.3333, 0.4443], ["C", 0.3333, 0.6667, 0.4443], ["C", 0.3333, 0.1667, 0.4443], ["C", 0.5, 0.5, 0.4443], ["C", 0.6667, 0.8333, 0.4443], ["C", 0.5, 1.0, 0.4443], ["C", 0.6667, 0.3333, 0.4443], ["C", 0.8333, 0.6667, 0.4443], ["C", 0.8333, 0.1667, 0.4443], ["Si", 1.0, 0.5, 0.4005], ["Si", 0.1667, 0.8333, 0.4005], ["Si", 0.0, 0.0, 0.4005], ["Si", 0.1667, 0.3333, 0.4005], ["Si", 0.3333, 0.6667, 0.4005], ["Si", 0.3333, 0.1667, 0.4005], ["Si", 0.5, 0.5, 0.4005], ["Si", 0.6667, 0.8333, 0.4005], ["Si", 0.5, 1.0, 0.4005], ["Si", 0.6667, 0.3333, 0.4005], ["Si", 0.8333, 0.6667, 0.4005], ["Si", 0.8333, 0.1667, 0.4005], ["C", 0.1667, 0.6667, 0.3859], ["C", 0.3333, 0.0, 0.3859], ["C", 0.1667, 0.1667, 0.3859], ["C", 0.3333, 0.5, 0.3859], ["C", 0.5, 0.8333, 0.3859], ["C", 0.5, 0.3333, 0.3859], ["C", 0.6667, 0.6667, 0.3859], ["C", 0.8333, 0.0, 0.3859], ["C", 0.6667, 0.1667, 0.3859], ["C", 0.8333, 0.5, 0.3859], ["C", 0.0, 0.8333, 0.3859], ["C", 0.0, 0.3333, 0.3859], ["H", 0.1667, 0.6667, 0.3612], ["H", 0.3333, 0.0, 0.3612], ["H", 0.1667, 0.1667, 0.3612], ["H", 0.3333, 0.5, 0.3612], ["H", 0.5, 0.8333, 0.3612], ["H", 0.5, 0.3333, 0.3612], ["H", 0.6667, 0.6667, 0.3612], ["H", 0.8333, 0.0, 0.3612], ["H", 0.6667, 0.1667, 0.3612], ["H", 0.8333, 0.5, 0.3612], ["H", 0.0, 0.8333, 0.3612], ["H", 0.0, 0.3333, 0.3612], ["Si", 0.9998, 0.504, 0.9991], ["Si", 0.1661, 0.8379, 0.0011], ["Si", 0.9992, 0.0024, 0.9993], ["Si", 0.1657, 0.3342, 0.9998], ["Si", 0.3312, 0.6661, 0.0006], ["Si", 0.3357, 0.1703, 0.0], ["Si", 0.4971, 0.5012, 0.0006], ["Si", 0.669, 0.8358, 0.0], ["Si", 0.4978, 0.0033, 0.9994], ["Si", 0.6648, 0.3349, 0.0011], ["Si", 0.8302, 0.6629, 0.9997], ["Si", 0.8309, 0.1673, 0.9997], ["C", 0.1661, 0.6689, 0.0145], ["C", 0.3333, 0.003, 0.015], ["C", 0.167, 0.1675, 0.0138], ["C", 0.3319, 0.501, 0.015], ["C", 0.5001, 0.8355, 0.0129], ["C", 0.4998, 0.3368, 0.015], ["C", 0.6656, 0.6676, 0.0143], ["C", 0.833, 0.0019, 0.0148], ["C", 0.6649, 0.1676, 0.0144], ["C", 0.833, 0.4997, 0.0148], ["C", 0.9966, 0.8334, 0.0137], ["C", 0.9986, 0.3354, 0.0134], ["Si", 0.1662, 0.6665, 0.0581], ["Si", 0.3335, 0.0008, 0.0583], ["Si", 0.1667, 0.1665, 0.0578], ["Si", 0.333, 0.5, 0.0583], ["Si", 0.5001, 0.834, 0.0577], ["Si", 0.4998, 0.334, 0.0583], ["Si", 0.6666, 0.6668, 0.058], ["Si", 0.8333, 0.0002, 0.0581], ["Si", 0.6663, 0.1666, 0.058], ["Si", 0.8335, 0.4998, 0.0582], ["Si", 0.9989, 0.8332, 0.0578], ["Si", 0.9995, 0.3338, 0.0576], ["C", 0.1667, 0.5, 0.0726], ["C", 0.3333, 0.8333, 0.0726], ["C", 0.1667, 1.0, 0.0726], ["C", 0.3333, 0.3333, 0.0726], ["C", 0.5, 0.6667, 0.0726], ["C", 0.5, 0.1667, 0.0726], ["C", 0.6667, 0.5, 0.0726], ["C", 0.8333, 0.8333, 0.0726], ["C", 0.6667, 1.0, 0.0726], ["C", 0.8333, 0.3333, 0.0726], ["C", 0.0, 0.6667, 0.0726], ["C", 0.0, 0.1667, 0.0726], ["Si", 0.1667, 0.5, 0.1164], ["Si", 0.3333, 0.8333, 0.1164], ["Si", 0.1667, 1.0, 0.1164], ["Si", 0.3333, 0.3333, 0.1164], ["Si", 0.5, 0.6667, 0.1164], ["Si", 0.5, 0.1667, 0.1164], ["Si", 0.6667, 0.5, 0.1164], ["Si", 0.8333, 0.8333, 0.1164], ["Si", 0.6667, 1.0, 0.1164], ["Si", 0.8333, 0.3333, 0.1164], ["Si", 0.0, 0.6667, 0.1164], ["Si", 0.0, 0.1667, 0.1164], ["C", 0.1667, 0.6667, 0.1309], ["C", 0.3333, 0.0, 0.1309], ["C", 0.1667, 0.1667, 0.1309], ["C", 0.3333, 0.5, 0.1309], ["C", 0.5, 0.8333, 0.1309], ["C", 0.5, 0.3333, 0.1309], ["C", 0.6667, 0.6667, 0.1309], ["C", 0.8333, 0.0, 0.1309], ["C", 0.6667, 0.1667, 0.1309], ["C", 0.8333, 0.5, 0.1309], ["C", 0.0, 0.8333, 0.1309], ["C", 0.0, 0.3333, 0.1309], ["Si", 0.1667, 0.6667, 0.1746], ["Si", 0.3333, 0.0, 0.1746], ["Si", 0.1667, 0.1667, 0.1746], ["Si", 0.3333, 0.5, 0.1746], ["Si", 0.5, 0.8333, 0.1746], ["Si", 0.5, 0.3333, 0.1746], ["Si", 0.6667, 0.6667, 0.1746], ["Si", 0.8333, 0.0, 0.1746], ["Si", 0.6667, 0.1667, 0.1746], ["Si", 0.8333, 0.5, 0.1746], ["Si", 0.0, 0.8333, 0.1746], ["Si", 0.0, 0.3333, 0.1746], ["C", 1.0, 0.5, 0.189], ["C", 0.1667, 0.8333, 0.189], ["C", 0.0, 0.0, 0.189], ["C", 0.1667, 0.3333, 0.189], ["C", 0.3333, 0.6667, 0.189], ["C", 0.3333, 0.1667, 0.189], ["C", 0.5, 0.5, 0.189], ["C", 0.6667, 0.8333, 0.189], ["C", 0.5, 1.0, 0.189], ["C", 0.6667, 0.3333, 0.189], ["C", 0.8333, 0.6667, 0.189], ["C", 0.8333, 0.1667, 0.189], ["Si", 1.0, 0.5, 0.2327], ["Si", 0.1667, 0.8333, 0.2327], ["Si", 0.0, 0.0, 0.2327], ["Si", 0.1667, 0.3333, 0.2327], ["Si", 0.3333, 0.6667, 0.2327], ["Si", 0.3333, 0.1667, 0.2327], ["Si", 0.5, 0.5, 0.2327], ["Si", 0.6667, 0.8333, 0.2327], ["Si", 0.5, 1.0, 0.2327], ["Si", 0.6667, 0.3333, 0.2327], ["Si", 0.8333, 0.6667, 0.2327], ["Si", 0.8333, 0.1667, 0.2327], ["C", 0.1667, 0.6667, 0.2473], ["C", 0.3333, 0.0, 0.2473], ["C", 0.1667, 0.1667, 0.2473], ["C", 0.3333, 0.5, 0.2473], ["C", 0.5, 0.8333, 0.2473], ["C", 0.5, 0.3333, 0.2473], ["C", 0.6667, 0.6667, 0.2473], ["C", 0.8333, 0.0, 0.2473], ["C", 0.6667, 0.1667, 0.2473], ["C", 0.8333, 0.5, 0.2473], ["C", 0.0, 0.8333, 0.2473], ["C", 0.0, 0.3333, 0.2473], ["H", 0.1667, 0.6667, 0.272], ["H", 0.3333, 0.0, 0.272], ["H", 0.1667, 0.1667, 0.272], ["H", 0.3333, 0.5, 0.272], ["H", 0.5, 0.8333, 0.272], ["H", 0.5, 0.3333, 0.272], ["H", 0.6667, 0.6667, 0.272], ["H", 0.8333, 0.0, 0.272], ["H", 0.6667, 0.1667, 0.272], ["H", 0.8333, 0.5, 0.272], ["H", 0.0, 0.8333, 0.272], ["H", 0.0, 0.3333, 0.272], ["O", 0.5359, 0.7692, 0.8471], ["O", 0.3569, 0.8387, 0.9029], ["O", 0.4017, 0.8616, 0.7354], ["Ti", 0.8919, 0.1274, 0.71], ["O", 0.3821, 0.4732, 0.833], ["O", 0.5049, 0.4805, 0.6706], ["O", 0.9089, 0.7252, 0.7252], ["O", 0.1739, 0.845, 0.9637], ["O", 0.6034, 0.7737, 0.7297], ["O", 0.4498, 0.6987, 0.7827], ["O", 0.7459, 0.5668, 0.9056], ["Ti", 0.0112, 0.6821, 0.6964], ["O", 0.0886, 0.1878, 0.7235], ["O", 0.9493, 0.9874, 0.7841], ["Ti", 0.0972, 0.2554, 0.8733], ["O", 0.0783, 0.9343, 0.8857], ["Hf", 0.0867, 0.5645, 0.8743], ["Hf", 0.6594, 0.6624, 0.9328], ["O", 0.5091, 0.9794, 0.6699], ["O", 0.5687, 0.0498, 0.8539], ["O", 0.624, 0.4083, 0.8102], ["O", 0.724, 0.0978, 0.7295], ["Hf", 0.7626, 0.1933, 0.8814], ["O", 0.4529, 0.1253, 0.7818], ["Ti", 0.5762, 0.6361, 0.7575], ["Ti", 0.5431, 0.991, 0.7102], ["O", 0.781, 0.3149, 0.8428], ["O", 0.994, 0.5835, 0.8328], ["O", 0.0298, 0.678, 0.9048], ["Ti", 0.9104, 0.7604, 0.8863], ["O", 0.9988, 0.5221, 0.9608], ["O", 0.815, 0.8372, 0.9087], ["Ti", 0.282, 0.6786, 0.7597], ["O", 0.3685, 0.1002, 0.9021], ["O", 0.3613, 0.1819, 0.9624], ["Ti", 0.039, 0.1349, 0.8099], ["O", 0.8442, 0.7074, 0.8475], ["O", 0.2463, 0.3202, 0.8987], ["Ti", 0.1657, 0.7617, 0.8153], ["O", 0.1949, 0.5501, 0.9099], ["Hf", 0.2102, 0.7278, 0.9349], ["O", 0.9123, 0.4009, 0.8961], ["Ti", 0.4833, 0.1536, 0.9372], ["O", 0.6578, 0.2507, 0.9111], ["O", 0.2712, 0.7056, 0.8462], ["O", 0.9594, 0.3303, 0.7232], ["Hf", 0.8223, 0.5948, 0.8083], ["O", 0.0145, 0.7701, 0.7895], ["O", 0.1479, 0.824, 0.6721], ["Ti", 0.2537, 0.0584, 0.868], ["O", 0.037, 0.0198, 0.6716], ["O", 0.6913, 0.3591, 0.7321], ["Hf", 0.3133, 0.4767, 0.9311], ["O", 0.4921, 0.5091, 0.9621], ["O", 0.2785, 0.8411, 0.7809], ["Ti", 0.8061, 0.3135, 0.7498], ["O", 0.3415, 0.2624, 0.7252], ["O", 0.2241, 0.9172, 0.8389], ["O", 0.8414, 0.1481, 0.6713], ["O", 0.4691, 0.1074, 0.719], ["Ti", 0.5083, 0.8781, 0.8776], ["Hf", 0.8474, 0.0183, 0.9347], ["Ti", 0.9559, 0.8526, 0.759], ["O", 0.1614, 0.9752, 0.7372], ["O", 0.0004, 0.5186, 0.6713], ["O", 0.9901, 0.0083, 0.9617], ["O", 0.9167, 0.1624, 0.8349], ["O", 0.6645, 0.9836, 0.9021], ["O", 0.3211, 0.6575, 0.9623], ["O", 0.1023, 0.409, 0.8506], ["Hf", 0.5374, 0.3543, 0.7016], ["O", 0.7529, 0.6991, 0.7776], ["Hf", 0.5919, 0.1937, 0.8189], ["O", 0.6596, 0.3325, 0.9628], ["Hf", 0.953, 0.3676, 0.8121], ["O", 0.4427, 0.4482, 0.7737], ["O", 0.1243, 0.6451, 0.7244], ["Ti", 0.1802, 0.1016, 0.7021], ["O", 0.75, 0.2082, 0.7883], ["O", 0.8231, 0.1552, 0.962], ["O", 0.1448, 0.1457, 0.8485], ["O", 0.1755, 0.3431, 0.9627], ["Hf", 0.8208, 0.4602, 0.9309], ["Hf", 0.1547, 0.4918, 0.6977], ["O", 0.8106, 0.6367, 0.9621], ["O", 0.2755, 0.5168, 0.7369], ["Ti", 0.7392, 0.7552, 0.7036], ["Ti", 0.4189, 0.3455, 0.8137], ["O", 0.1583, 0.3402, 0.6709], ["O", 0.6537, 0.3212, 0.6701], ["O", 0.6834, 0.8227, 0.6706], ["O", 0.89, 0.4708, 0.7798], ["O", 0.4196, 0.208, 0.8407], ["O", 0.3343, 0.1727, 0.6717], ["O", 0.0594, 0.2909, 0.7845], ["O", 0.4918, 0.631, 0.9091], ["O", 0.8695, 0.936, 0.7224], ["Ti", 0.3872, 0.6443, 0.8242], ["Ti", 0.3472, 0.0045, 0.7526], ["O", 0.1801, 0.5812, 0.794], ["O", 0.9363, 0.1636, 0.8986], ["O", 0.684, 0.8369, 0.9614], ["O", 0.2414, 0.2098, 0.7934], ["O", 0.4913, 0.0152, 0.9611], ["Hf", 0.2383, 0.3237, 0.756], ["O", 0.8395, 0.6702, 0.6713], ["O", 0.309, 0.6446, 0.6714], ["O", 0.6241, 0.5596, 0.7234]]}, "definitions": "The barrier for holes is the channel's valence edge less the insulator's, and that for electrons is the insulator's conduction edge less the channel's. By our own rule, the glass's valence edge passes over one filled level for every 20 anions, which in oxides usually puts it 0.2 to 0.7 eV under the highest, and with nitrogen can put it further. Its conduction edge passes over up to as many empty levels that are spread over fewer than ten atoms.", "run_times": ["r²SCAN and HSE06 on the channel's crystal (8 atoms): 8 s on 16 vCPUs (Intel Xeon).", "melt, quench and vibrations of the glass with PET-MAD, 6 runs (105 atoms): 894 to 1,101 s each on 4 vCPUs (Intel Xeon).", "r²SCAN relaxation of the glass in the DFT code, 6 runs (105 atoms): 194 to 494 s each on 16 vCPUs (AMD EPYC).", "levels of the glass in the DFT code, once with HSE06 and twice with dielectric-dependent PBE0, 6 runs (105 atoms): 345 to 821 s each on 16 vCPUs (AMD EPYC, Intel Xeon).", "melt and quench of the insulator on the channel with PET-MAD, 10 runs (276 atoms): 770 to 1,872 s each on 16 vCPUs (AMD EPYC, Intel Xeon).", "r²SCAN relaxation of the stack in the DFT code, 10 runs (372 atoms): 232 to 627 s each on 16 vCPUs (AMD EPYC, Intel Xeon)."]}